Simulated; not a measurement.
{"property": "XPS core-level shifts at a defect", "host": "rhombohedral LaAlO₃", "formula": "LaAlO3", "space_group": "R-3c", "defect": "Cu on a site of Al", "symbol": "Cu_Al(+2)", "charge": 2, "series": ["Core-level shifts of the host's atoms around a guest on a site of Al in rhombohedral LaAlO₃"], "method": "Every value is calculated by DFT, and not measured, in the plane-wave PAW program VASP 6.6.1. The cell has 160 sites, on a lattice from r²SCAN in our DFT code, with one mean-value k-point, a cutoff of 410 eV, a finer grid for the density than usual and the PAW files Al_GW, Cu, La and O. The start is the lowest state of this charge in an earlier search of many sites, shapes and spins, in r²SCAN and HSE06. Its relaxation is in the meta-GGA r²SCAN, as a closed shell. That state's bonds, charges and core levels are used to choose at most three atoms, within 5.5 Å of the defect. On that structure, r²SCAN, the screened hybrid HSE06 and the GGA PBEsol give each one's binding energy as the difference of two total energies (ΔSCF), without and with a whole core hole. Its electron leaves the cell, the valence electrons relax, and the atoms and the other core electrons are held. The hole has no spin, and there is no spin–orbit coupling. Such an energy holds a constant of the PAW file, so only its shift is given, from a reference in the same supercell. Our own code aligns each cell with the perfect one by its far atoms' core levels, and takes out the potential of a charged defect's images, as Kumagai and Oba's point charges (Phys. Rev. B 89, 195205) in the crystal's calculated static permittivity. Bader charges are from critic2, with the smooth valence density summed in the whole density's basins, so they can differ from all-electron ones. The warm-ups start from neutral atoms' density, which in a charged cell draws a harmless warning from VASP's mixer (BRMIX).", "definitions": "A positive shift is to a higher binding energy. It's that between two peaks of one sample, with one Fermi level, in the limit of few defects. A defect that moves the Fermi level also moves all the peaks together, which isn't counted. A charged defect's own potential is counted, with no screening by free carriers or by a nearby defect of the other sign. The initial-state part is from the Kohn–Sham core level in the ground state, and the screening part is the rest, which is negative where the electrons screen the hole better than at the reference. The final state is the one that an SCF with a closed shell reached, and there are no satellites, widths or intensities. Few atoms lie beside a dilute defect, so a shift doesn't show that its peak could be seen. A small v is a vacancy.", "lab_check": "This method missed its lab check, whose mark was a mean miss of 25%. On 36 shifts of a host's atom with one or two known bonds changed, r²SCAN's mean miss was 0.63 eV, or 56% of the measured shifts' mean size (59% in HSE06 and 52% in PBEsol). Of the 34 that were measured at 0.3 eV or more, it gave 33 the right sign and 1 almost no shift, but it gave the smaller shift of Si–H in silicon the wrong sign. All are lines of O, C, Si, Ge or As, so no metal's line was checked, and none was measured at a lone defect in a bulk crystal. They are of the same bond at a surface, at an interface or in a film, where its strain, screening and charge differ. Our shift was too large in 13 of the 14 where our defect was charged (mostly O–H), and too small in 15 of the 22 where it was neutral. On 6 shifts between two forms of a guest, mostly in heavily doped or implanted samples, r²SCAN's mean miss was 2.55 eV (89%), with every sign right. Most of that miss is from two shifts in SiO₂ between forms of opposite charge, which it made about 2.5 times too large.", "known_error": "In our tests in r²SCAN, a cell about twice as large moved 35 shifts at 16 charged defects by a mean 0.02 eV (1.5% of their mean size) and at most 0.08, and 12 shifts at 6 neutral ones by a mean 0.04 eV (6%) and at most 0.15, at a deep defect in silicon. A cutoff of 600 eV with harder PAW files for the light elements moved 20 shifts by a mean 0.01 eV (0.7%). Like atoms' core levels in the perfect cells differ by up to 0.04 eV, and mostly by under 0.01, so a shift of under 0.1 eV means little. Searching 47 defects again, with three times the random moves, found a state that was over 0.1 eV lower at 5 of their 154 stable charges (3%), all in oxides.", "notes": ["In the search for starts, another spin was too close to this closed shell to tell which is lower.", "In our tests on a few gas molecules, the frozen core of this PAW file for Al put two Al 2p shifts a mean 0.15 eV (12%) off all-electron ΔSCF's in PySCF."], "lines": [{"line": "Cu 2p", "atom": "Cu1", "which": "the defect's own Cu", "neighbours_in_r²SCAN": "6 O at 1.90 Å", "Bader_charge_in_r²SCAN_e": 1.45, "against": "the line of Cu_Al(-2) in the same crystal", "no_value": {"r²SCAN": "With the core hole, the far atoms feel about half of the usual charge or less, by a rough test of ours. So unless a filled defect level is only polarised, the valence band may have given the defect much of an electron, leaving a hole spread over the cell, whose energy this cell can't give."}}, {"line": "O 1s", "atom": "O2", "which": "the O whose bonds the defect changes most, or one of several such, which is on or near a site of its own, 1.9 Å from the nearest part of the defect", "neighbours_in_r²SCAN": "1 Cu at 1.90 Å, 1 Al at 1.99 Å and 4 La at 2.48 to 2.97 Å", "Bader_charge_in_r²SCAN_e": -1.25, "against": "the line of O in the perfect crystal", "no_value": {"r²SCAN": "With the core hole, the far atoms feel about half of the usual charge or less, by a rough test of ours. So unless a filled defect level is only polarised, the valence band may have given the defect much of an electron, leaving a hole spread over the cell, whose energy this cell can't give."}}, {"line": "Al 2p", "atom": "Al17", "which": "of the Al at and around the defect, the one with the largest initial-state shift, which is on or near a site of its own, 3.9 Å from the nearest part of the defect", "neighbours_in_r²SCAN": "6 O at 1.86 to 1.99 Å", "Bader_charge_in_r²SCAN_e": 2.52, "against": "the line of Al in the perfect crystal", "note": "With the hole the lowest empty level lies only 0.17 eV in PBEsol above the highest filled one, at this k-point, and the far atoms feel only part of the charge that they do of a hole in the perfect crystal (59% in r²SCAN, 60% in HSE06 and 59% in PBEsol). So some charge may have fallen towards that hole, or another final state may lie close by, and this shift is less sure.", "shift_eV": {"r²SCAN": 0.21, "HSE06": 0.29, "PBEsol": 0.19}, "agreement_between_methods": "The three methods agree on the sign. They span 0.10 eV, or 43% of their mean size.", "parts_in_r²SCAN_eV": {"initial_state": 0.32, "screening": -0.11}, "alignment_and_images_included_in_r²SCAN_eV": 0.2, "reference_sites_in_r²SCAN": [{"neighbours": "6 O at 1.90 Å", "Bader_charge_e": 2.52}], "shift_in_r²SCAN_in_a_cell_of_330_sites_eV": 0.19}], "structure_in_r²SCAN": {"shape": "One Cu lies on a 6-fold site of Al, with 6 O at 1.90 Å.", "largest_force_eV_per_Å": 0.03, "nearest_and_most_shifted_atoms": {"columns": "atom, x, y and z (Å from the defect's middle), Bader charge (e), and initial-state shift (eV; Al 2p, Cu 2p, La 3d and O 1s) from its own site in the perfect crystal, or for one of the defect's own atoms from its reference", "rows": ["Cu1 0.000 0.000 0.000 +1.45 +10.05", "O2 -1.201 -0.982 1.094 -1.25 +1.27", "O3 1.201 0.982 -1.094 -1.25 +1.27", "O4 -0.249 1.538 1.090 -1.25 +1.26", "O5 0.249 -1.538 -1.090 -1.25 +1.26", "O6 1.459 -0.550 1.090 -1.25 +1.25", "O7 -1.459 0.551 -1.090 -1.25 +1.25", "La8 0.000 0.000 3.290 +2.17 +0.21", "La9 0.000 0.000 -3.290 +2.17 +0.21", "La10 2.731 -1.559 -1.096 +2.17 +0.16", "La11 -2.731 1.560 1.096 +2.17 +0.16", "La12 0.015 -3.146 1.096 +2.17 +0.16", "La13 -0.015 3.146 -1.096 +2.17 +0.16", "La14 2.717 1.587 1.096 +2.17 +0.16", "La15 -2.717 -1.586 -1.095 +2.17 +0.16", "Al16 2.720 -1.583 2.216 +2.52 +0.32", "Al17 -2.732 -1.564 2.217 +2.52 +0.32", "O18 2.840 -0.011 3.269 -1.52 +0.38", "O19 -2.840 0.011 -3.269 -1.52 +0.38"]}, "references": {"Cu_Al(-2)": "One Cu lies on a 6-fold site of Al, with 6 O at 2.08 to 2.09 Å."}, "primitive_cell_Å": ["-2.6844 1.5498 4.3704", "-2.6844 -1.5498 -4.3704", "0.0000 -3.0997 4.3704"], "supercell_matrix": [[-1, 1, -1], [-1, 1, 3], [3, 1, -1]], "nearest_image_Å": 13.1}, "run_times": ["r²SCAN relaxation in VASP, with core levels and a triplet's single point, 2 runs (160 atoms): 4,344 to 7,295 s each on 16 vCPUs (AMD EPYC).", "r²SCAN relaxation of the perfect cell in VASP, with core levels (160 atoms): 553 s on 16 vCPUs (AMD EPYC).", "r²SCAN single point in VASP, and its Bader charges in critic2, 3 runs (160 atoms): 594 to 1,139 s each on 16 vCPUs (AMD EPYC, Intel Xeon).", "r²SCAN single points without a core hole and with each, in VASP, from a semilocal warm-up, 4 runs (160 atoms): 522 to 3,579 s each on 16 vCPUs (AMD EPYC).", "HSE06 single point without a core hole, in VASP, from a semilocal warm-up, 2 runs (160 atoms): 2,710 to 22,023 s each on 16 vCPUs (AMD EPYC).", "HSE06 single point with a core hole, in VASP, from a semilocal warm-up, 2 runs (160 atoms): 2,066 to 19,155 s each on 16 vCPUs (AMD EPYC).", "PBEsol single points without a core hole and with each, in VASP, from a semilocal warm-up, 2 runs (160 atoms): 449 to 1,946 s each on 16 vCPUs (AMD EPYC, Intel Xeon).", "PBEsol single point without a core hole, in VASP, from a semilocal warm-up (160 atoms): 261 s on 16 vCPUs (AMD EPYC).", "r²SCAN relaxation in VASP, with core levels and a triplet's single point, 2 runs (330 atoms): 10,367 to 14,226 s each on 32 vCPUs (Intel Xeon).", "r²SCAN relaxation of the perfect cell in VASP, with core levels (330 atoms): 5,003 s on 32 vCPUs (Intel Xeon).", "r²SCAN single points without a core hole and with each, in VASP, from a semilocal warm-up, 2 runs (330 atoms): 2,737 to 4,014 s each on 32 vCPUs (AMD EPYC, Intel Xeon)."]}